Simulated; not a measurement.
{"material": "amorphous Si₃₉B₂₈Al₂₀Zr₁₃ oxide", "family": "silicate glasses and oxynitrides", "design": {"base": "Si", "second": "Al", "second_percent": 20, "third": "B", "third_percent": 28, "fourth": "Zr", "fourth_percent": 13, "nitrogen": 0}, "nominal_atomic_percent": {"Al": 7.25, "B": 10.14, "O": 63.77, "Si": 14.13, "Zr": 4.71}, "method": "One cell of this glass, which learned potentials quenched from the melt and DFT then relaxed. One cell's values scatter about the glass's. Springs kept the hot anions from pairing. So fast a quench leaves more disorder than a real glass has, and the composition may really crystallise or unmix. VASP then calculated the cells in r²SCAN+rVV10 at one k-point, without spin. A cell counts as relaxed if no force is over 0.15 eV/Å. A learned potential proposes how the ions follow a strain or a field, and directions in which it slides are pinned. That can leave one cell's modulus a fifth too high. The moduli are Voigt's averages, an upper bound. Neighbours are counted within 1.32 times the cation's usual distance to its three nearest anions, and their means are over the cations. The mean bond length averages each kind of bond's median. The formation energy is from the elements' crystals and molecules, whose runs had their own cutoff and k-meshes, with no correction. The electrons' responses are plain r²SCAN's. The spectrum is of independent electrons on a finer mesh, with the empty bands raised by HSE06's shift. Tauc's line is fitted where α is 30,000 to 200,000 per cm, and no gap is given where it ends well below the cells' lowest transitions. The index is at 633 nm, from ε∞ in a finite field, with that spectrum's dispersion.", "check_against_measurements": {"summary": "Against measurements on dense films and bulk glasses of oxides and oxynitrides, this method's mean error, and its root-mean-square error in a change, were: density 1% low and 5% (45 cases); Young's modulus 18% low and 21% (29 cases); index 1% high and 3% (34 cases); dielectric constant κ 3% low and 37% (76 cases); Tauc gap 13% low and 23% (31 cases, and 1 with no value). Over amorphous materials of all sorts, they were 1% high and 2% for 50 bond lengths, and 1% high and 13% for 53 coordination numbers. No formation energy or thermal conductivity was compared.", "properties": {"density": {"bar": "met", "least_change_taken_as_resolved": "12%"}, "Young's modulus": {"bar": "missed, with an error in a change of 21% (23% among films), against a bar of 11% and 64% for predicting no change", "least_change_taken_as_resolved": "26%"}, "refractive index": {"bar": "missed, with an error in a change of 4.1% among films, against a bar of 3.5% and 19% for predicting no change", "least_change_taken_as_resolved": "7%"}, "dielectric constant κ": {"bar": "missed, with an error in a change of 37% (45% among films), against a bar of 15% and 90% for predicting no change", "least_change_taken_as_resolved": "57%"}, "Tauc gap": {"bar": "missed, with an error in a change of 23%, against a bar of 9% and 39% for predicting no change", "least_change_taken_as_resolved": "26%"}, "mean bond length": {"bar": "missed, with an error in a change of 2.7% among films, against a bar of 2% and 22% for predicting no change", "least_change_taken_as_resolved": "4%"}, "mean coordination number": {"bar": "missed, with an error in a change of 13% (15% among films), against a bar of 10% and 69% for predicting no change", "least_change_taken_as_resolved": "17%"}}}, "atoms_in_the_cell": {"Al": 7, "B": 11, "O": 65, "Si": 15, "Zr": 4}, "density_g_per_cm3": 2.519, "youngs_modulus_gpa": 50.948, "mean_coordination": 3.865, "mean_bond_length_angstrom": 1.644, "formation_energy_ev_per_atom": -2.936, "bulk_modulus_gpa": 37.665, "shear_modulus_gpa": 19.987, "failures": [], "structure_from_the_learned_potential": {"cubic_cell_side_angstrom": 11.192, "positions_angstrom": {"Al": [[1.277, 9.806, 0.564], [8.096, 10.21, 1.926], [9.751, 0.924, 10.953], [3.561, 4.831, 9.274], [4.307, 7.458, 7.357], [0.144, 4.12, 6.331], [9.975, 4.093, 10.775]], "B": [[0.966, 4.361, 9.071], [7.675, 10.257, 10.444], [10.497, 0.319, 2.187], [7.496, 4.143, 10.103], [5.688, 8.186, 3.542], [7.416, 6.466, 3.135], [7.77, 2.693, 0.788], [6.354, 8.669, 5.762], [0.463, 9.54, 5.135], [7.154, 3.595, 7.644], [2.685, 4.423, 5.0]], "O": [[4.499, 5.736, 10.396], [2.731, 5.454, 4.113], [8.034, 5.711, 4.108], [0.858, 8.052, 8.746], [11.007, 7.808, 1.59], [9.392, 0.211, 1.373], [3.393, 3.898, 2.143], [9.961, 3.828, 3.596], [6.946, 1.588, 0.463], [1.964, 4.857, 9.838], [8.624, 4.956, 9.934], [10.132, 5.343, 0.849], [0.628, 10.882, 4.984], [8.104, 2.71, 2.194], [6.739, 7.061, 10.278], [3.674, 6.501, 1.882], [4.654, 8.112, 9.012], [0.396, 8.923, 6.328], [11.146, 3.663, 9.664], [2.518, 1.254, 6.494], [2.352, 1.717, 3.271], [6.695, 10.069, 9.472], [6.89, 3.639, 9.006], [8.021, 6.776, 1.958], [4.76, 1.691, 2.152], [2.828, 8.201, 6.964], [2.363, 8.785, 1.43], [6.358, 8.979, 4.427], [2.05, 1.55, 9.127], [1.302, 5.503, 1.851], [1.491, 3.735, 5.176], [2.458, 10.778, 10.829], [1.732, 10.411, 7.98], [9.15, 2.568, 0.013], [11.152, 9.585, 10.671], [0.989, 4.544, 7.728], [8.353, 3.142, 7.166], [10.514, 1.374, 3.049], [9.177, 9.313, 2.939], [4.113, 0.067, 8.444], [0.281, 1.042, 11.074], [7.784, 9.49, 0.355], [4.047, 3.407, 8.35], [6.733, 11.088, 2.454], [7.182, 9.383, 6.577], [9.702, 9.187, 8.419], [0.348, 8.711, 4.05], [5.549, 7.704, 6.233], [0.228, 10.425, 2.09], [8.943, 0.637, 6.975], [6.131, 6.912, 3.319], [5.106, 11.066, 0.334], [4.628, 8.268, 0.232], [8.539, 1.945, 4.72], [6.161, 3.952, 6.778], [8.64, 11.163, 9.975], [10.091, 5.191, 5.795], [4.181, 5.72, 7.668], [3.809, 4.028, 5.656], [9.875, 7.378, 10.216], [4.631, 8.719, 2.859], [10.726, 2.418, 6.114], [2.615, 2.019, 0.577], [7.189, 3.933, 0.237], [10.501, 6.263, 3.414]], "Si": [[3.768, 8.081, 1.651], [5.148, 7.163, 10.288], [10.707, 8.94, 2.723], [9.591, 5.267, 4.29], [1.841, 1.131, 10.669], [2.636, 0.569, 7.953], [2.776, 5.332, 2.491], [9.118, 2.039, 6.243], [3.265, 2.292, 2.048], [4.575, 4.204, 7.065], [11.055, 6.18, 1.91], [9.184, 2.455, 3.325], [5.892, 0.798, 1.421], [10.712, 8.555, 9.522], [1.501, 8.875, 7.499]], "Zr": [[8.398, 6.654, 0.024], [8.219, 10.287, 7.905], [1.32, 1.532, 4.961], [4.57, 10.119, 9.966]]}}, "structure_relaxed_by_dft": {"cubic_cell_side_angstrom": 11.205, "positions_angstrom": {"Al": [[1.287, 9.832, 0.55], [8.127, 10.198, 1.92], [9.749, 0.946, 10.955], [3.57, 4.823, 9.278], [4.33, 7.464, 7.376], [0.136, 4.141, 6.345], [9.926, 4.134, 10.825]], "B": [[0.947, 4.379, 9.106], [7.714, 10.237, 10.45], [10.509, 0.323, 2.167], [7.426, 4.15, 10.164], [5.673, 8.174, 3.556], [7.412, 6.48, 3.135], [7.734, 2.646, 0.788], [6.405, 8.651, 5.784], [0.505, 9.559, 5.113], [7.151, 3.617, 7.653], [2.673, 4.439, 5.0]], "O": [[4.525, 5.723, 10.394], [2.723, 5.461, 4.098], [8.037, 5.703, 4.088], [0.922, 8.072, 8.726], [10.997, 7.815, 1.587], [9.402, 0.203, 1.352], [3.398, 3.901, 2.135], [9.953, 3.828, 3.576], [6.964, 1.488, 0.471], [1.978, 4.837, 9.865], [8.538, 5.007, 10.074], [10.106, 5.382, 0.876], [0.63, 10.909, 4.969], [8.079, 2.668, 2.201], [6.751, 7.098, 10.333], [3.657, 6.51, 1.866], [4.664, 8.105, 9.036], [0.45, 8.926, 6.301], [11.107, 3.732, 9.711], [2.515, 1.296, 6.505], [2.371, 1.742, 3.297], [6.713, 10.062, 9.497], [6.892, 3.682, 9.01], [8.028, 6.862, 1.98], [4.773, 1.671, 2.146], [2.9, 8.284, 6.956], [2.351, 8.81, 1.436], [6.354, 8.959, 4.447], [2.039, 1.578, 9.145], [1.292, 5.502, 1.845], [1.473, 3.764, 5.187], [2.454, 10.794, 10.812], [1.727, 10.458, 7.972], [9.125, 2.579, 0.015], [11.191, 9.571, 10.668], [0.963, 4.552, 7.755], [8.345, 3.136, 7.177], [10.511, 1.373, 3.037], [9.226, 9.358, 2.961], [4.116, 0.096, 8.461], [0.268, 1.041, 11.085], [7.869, 9.442, 0.34], [4.06, 3.407, 8.35], [6.73, 11.021, 2.45], [7.261, 9.377, 6.567], [9.78, 9.218, 8.392], [0.412, 8.732, 4.017], [5.616, 7.693, 6.3], [0.241, 10.449, 2.062], [8.988, 0.64, 6.99], [6.113, 6.9, 3.318], [5.086, 11.017, 0.353], [4.613, 8.269, 0.238], [8.553, 1.942, 4.731], [6.16, 3.978, 6.778], [8.671, 11.153, 9.984], [10.075, 5.178, 5.799], [4.158, 5.728, 7.674], [3.798, 4.045, 5.658], [9.943, 7.359, 10.154], [4.605, 8.714, 2.884], [10.733, 2.439, 6.122], [2.605, 1.998, 0.6], [7.079, 3.835, 0.247], [10.524, 6.266, 3.435]], "Si": [[3.752, 8.095, 1.657], [5.158, 7.16, 10.317], [10.748, 8.968, 2.714], [9.592, 5.264, 4.287], [1.832, 1.136, 10.684], [2.635, 0.605, 7.966], [2.772, 5.333, 2.478], [9.128, 2.049, 6.256], [3.281, 2.292, 2.056], [4.572, 4.216, 7.059], [11.062, 6.19, 1.923], [9.176, 2.447, 3.321], [5.885, 0.735, 1.43], [10.776, 8.558, 9.497], [1.545, 8.917, 7.483]], "Zr": [[8.448, 6.794, 0.048], [8.269, 10.295, 7.91], [1.307, 1.552, 4.973], [4.582, 10.121, 9.957]]}}, "run_times": ["melt and quench on the learned potential PET-MAD-S 1.6 (with VASP's single points, to correct its pressure), 6 runs (97 to 102 atoms): 4,687 to 6,573 s each on 4 vCPUs (AMD EPYC, Intel Xeon).", "r²SCAN+rVV10 relaxation in VASP, 6 runs (97 to 102 atoms): 284 to 1,100 s each on 16 vCPUs (AMD EPYC, Intel Xeon).", "r²SCAN response to a field in VASP, 4 runs (97 to 102 atoms): 1,317 to 1,697 s each on 16 vCPUs (AMD EPYC).", "r²SCAN response to a field in VASP (again, by damped steps, as the Born charges had missed their sum rule) (102 atoms): 2,266 s on 16 vCPUs (AMD EPYC).", "r²SCAN+rVV10 force constants in VASP, 4 runs (97 to 102 atoms): 572 to 922 s each on 16 vCPUs (AMD EPYC).", "r²SCAN+rVV10 elastic constants in VASP, 5 runs (97 to 102 atoms): 688 to 1,039 s each on 16 vCPUs (AMD EPYC, Intel Xeon).", "HSE06 levels in VASP, 4 runs (97 to 102 atoms): 160 to 218 s each on 16 vCPUs (AMD EPYC).", "r²SCAN optical spectrum in VASP, 4 runs (97 to 102 atoms): 642 to 811 s each on 16 vCPUs (AMD EPYC).", "r²SCAN+rVV10 elastic constants in VASP, with no result: 1,102 s on 16 vCPUs (AMD EPYC)."]}